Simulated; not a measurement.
{"material": "amorphous Ni₇₁Nb₂₉", "nominal_atomic_percent": {"Nb": 29.0, "Ni": 71.0}, "how_its_cells_were_made": "The learned potential PET-MAD-S 1.6 cooled 6 melts of about 100 atoms (starting temperature 1800 to 2000 K) at 14 to 46 K/ps, with its pressure corrected to DFT's, to 45% of their starting temperature, and then to 300 K in a few ps. VASP, in r²SCAN at one k-point, with collinear spin from a ferromagnetic start, then relaxed each glass's atoms and volume at 0 K. So fast a quench leaves more disorder than a real glass has, and the composition may really crystallise or unmix.", "cell": "Number 6 of 6. One cell's values scatter about the glass's.", "atoms_in_the_cell": {"Nb": 30, "Ni": 73}, "structure": {"method": "A learned potential's quench, relaxed in r²SCAN by VASP.", "cubic_cell_side_angstrom": 10.916, "positions_angstrom": {"Nb": [[4.98, 1.82, 2.28], [10.82, 0.03, 4.68], [5.47, 1.84, 9.96], [0.41, 4.11, 8.02], [2.8, 9.12, 0.23], [4.15, 8.56, 4.28], [8.33, 1.05, 7.96], [1.12, 2.64, 4.59], [5.26, 5.62, 1.92], [1.21, 0.09, 2.04], [8.62, 3.12, 1.97], [10.68, 9.01, 0.98], [7.19, 8.57, 9.91], [2.49, 7.05, 9.19], [3.17, 0.08, 8.81], [6.39, 9.96, 2.5], [8.68, 5.26, 9.68], [4.39, 4.93, 10.03], [9.64, 0.93, 0.38], [6.72, 9.29, 5.66], [1.69, 4.56, 2.06], [7.11, 4.92, 6.62], [9.59, 8.41, 6.19], [1.46, 8.47, 5.29], [8.97, 7.01, 2.84], [4.85, 8.63, 8.07], [1.42, 2.35, 10.82], [5.46, 2.95, 5.22], [1.58, 5.33, 5.21], [0.0, 10.44, 7.66]], "Ni": [[4.22, 1.57, 7.22], [6.84, 7.65, 1.31], [6.46, 2.45, 7.69], [6.24, 3.58, 0.6], [8.2, 4.8, 4.12], [10.42, 1.88, 6.6], [0.75, 6.92, 7.25], [2.67, 5.11, 7.82], [5.16, 6.19, 8.13], [5.81, 10.81, 8.27], [8.3, 9.65, 1.02], [3.2, 7.17, 6.55], [10.31, 3.61, 10.8], [10.88, 6.12, 9.6], [3.15, 6.37, 0.87], [7.78, 5.35, 1.46], [10.72, 8.85, 3.44], [8.4, 9.28, 3.83], [4.65, 3.89, 7.59], [0.72, 6.64, 3.03], [3.78, 3.96, 3.49], [9.01, 7.32, 0.26], [3.69, 3.42, 0.83], [10.5, 4.49, 3.47], [7.38, 0.13, 10.11], [3.22, 2.83, 9.2], [8.83, 3.52, 7.9], [0.98, 7.03, 0.54], [2.13, 8.48, 2.56], [2.53, 3.09, 6.57], [6.39, 7.64, 3.62], [6.46, 3.66, 3.02], [10.27, 5.45, 1.24], [9.22, 0.36, 2.72], [2.21, 9.08, 7.65], [7.14, 1.18, 1.21], [3.21, 6.37, 3.53], [2.5, 2.06, 2.47], [10.27, 6.4, 4.99], [8.11, 2.61, 10.16], [1.97, 0.48, 6.24], [3.99, 5.09, 5.74], [10.31, 1.87, 9.11], [4.76, 7.6, 10.35], [3.84, 10.42, 2.19], [7.17, 1.3, 3.77], [6.56, 4.23, 9.07], [9.43, 7.81, 8.71], [2.51, 10.53, 4.13], [8.03, 9.61, 7.77], [9.55, 2.27, 4.19], [1.79, 4.76, 10.36], [8.63, 0.11, 5.67], [4.07, 10.2, 6.32], [1.42, 1.68, 8.16], [5.06, 0.03, 4.26], [5.77, 5.44, 4.34], [5.5, 7.12, 5.94], [3.48, 1.72, 4.72], [0.07, 2.41, 2.14], [5.14, 10.16, 10.76], [6.29, 0.75, 6.11], [3.3, 0.89, 0.31], [9.95, 4.12, 5.77], [7.29, 7.29, 7.66], [9.53, 9.99, 9.7], [0.64, 8.56, 9.42], [7.87, 6.91, 5.26], [6.57, 6.11, 10.46], [4.54, 8.1, 1.88], [0.95, 10.87, 10.21], [9.41, 5.91, 7.27], [7.95, 2.58, 5.78]]}}, "density": {"method": "The volume that VASP's r²SCAN gave after the learned potential's quench.", "known_error": "Against 31 measured amorphous metals it was 3% high on average, and its root-mean-square error in a change was 9%.", "g_per_cm3": 9.03}}